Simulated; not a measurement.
{"formula": "La2Pt3Si", "space_group": "Pmm2", "property": "plasma frequency and Fermi velocity", "method": {"name": "r²SCAN", "program": "The DFT code and BoltzTraP2 26.3.1", "known_error": "In our tests on 28 metals, its plasma frequencies missed the measured ones by 13% in the median and were mostly too high, most of all in the magnets Fe and FeSn, at 1.7 and 2.6 times the measured."}, "notes": ["BoltzTraP2 interpolated the bands from 252 irreducible k-points. The sums over the Fermi surface are at 300 K, without spin–orbit coupling. The plasma frequency is Drude's, unscreened. All electrons are taken to have one mean free path λ, which isn't calculated. Correlations that make electrons heavier are left out."], "values": {"plasma_frequency_eV": 3.44, "rms_fermi_velocity_1e5_m_per_s": 4.33, "resistivity_times_mean_free_path_1e-16_ohm_m2": 18.9, "lowest_plasma_frequency_eV": 3.11, "highest_plasma_frequency_eV": 3.86, "resistivity_times_mean_free_path_along_best_axis_1e-16_ohm_m2": 15.8, "resistivity_times_mean_free_path_along_worst_axis_1e-16_ohm_m2": 24.0}, "structure": {"cell": {"a": 4.043, "b": 4.273, "c": 7.782}, "sites": [["La", "1a", 0, 0, 0], ["La", "1b", 0, 0.5, 0.4827], ["Pt", "1c", 0.5, 0, 0.3322], ["Pt", "1c", 0.5, 0, 0.6794], ["Pt", "1d", 0.5, 0.5, 0.117], ["Si", "1d", 0.5, 0.5, 0.8122]], "relaxed_in": "r²SCAN", "starting_structure": "a calculated one from the Alexandria database"}, "ground_state": {"method": "r²SCAN", "program": "dft", "energy_above_hull_meV_per_atom": 39, "magnetic_order": "none"}, "notes_on_the_results": {"notes": ["The plasma frequency is 3.86 eV along b, 3.31 along a and 3.11 along c, with a root mean square of 3.44. On their own k-mesh, these sums have 0.54 states per eV and atom at the Fermi level.", "The resistivity times λ is 15.8 × 10⁻¹⁶ Ω m² along b, 18.6 along a and 24.0 along c, with a harmonic mean of 18.9."]}, "run_times": {"this_property": ["r²SCAN single point with band energies (6 atoms, 336 k-points, bands at 105 k-points): 27 s on 4 vCPUs (AMD EPYC).", "r²SCAN single point with band energies, 2 runs (6 atoms, 336 k-points): 10 s (bands at 252 k-points) and 16 s (bands at 320 k-points) on 16 vCPUs (AMD EPYC).", "BoltzTraP2, band interpolation and Boltzmann transport, 2 runs (6 atoms, 5 bands): 4 s (105 irreducible k-points) and 4 s (252 irreducible k-points) on 4 vCPUs (AMD EPYC).", "Together these used 9.3 vCPU-minutes."]}}